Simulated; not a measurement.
{"formula": "NaAuUSe3", "space_group": "Cmcm", "property": "effective masses", "method": {"name": "r²SCAN+rVV10 without spin–orbit coupling or phonons, as the bare bands' conductivity masses, averaged over each edge's carriers at 300 K", "program": "The DFT code and BoltzTraP2 26.3.1"}, "notes": ["A carrier's mass is the harmonic mean over directions.", "The distance to the next band is the least at one k-point, among the states within 0.1 eV of the edge.", "The moments are held in their order, which a real crystal may have lost at 300 K. Another order, even of nearly the same energy, can halve or double a heavy mass.", "Values are capped at 50 mₑ. A heavier mass is only rough, and the interpolation's noise can make it far too light.", "In reality an actinide's 5f bands are much changed by spin–orbit coupling and by correlation, which are left out, so the figures for any edge that is made of them are only a rough guide.", "The remaining notes are on the crystal's structure and ground state.", "A partly filled 5f shell has several states in r²SCAN, and a calculation can end in one that is up to 0.1 eV per atom above the lowest, with another gap and another ranking of the magnetic orders.", "The ground state's moments on uranium are the spins alone, without the orbital moments that spin–orbit coupling brings. The real moments on uranium, and their order, may be quite different, or they may vanish.", "r²SCAN puts the filled 5f levels of uranium too high and the empty ones too low, so the real gap may be much wider than r²SCAN's.", "With spin–orbit coupling a gap in r²SCAN+rVV10 is usually too narrow, so it needn't be nearer the real one than the gap without.", "r²SCAN+rVV10 can choose the wrong magnetic order, or give one to a crystal that really has none."], "caution": "Some of these results are doubtful; see the notes after them.", "values": {"electron_mass_mₑ": 3.2, "electron_masses_by_direction_mₑ": {"along c": 1.3, "along a": 6.5, "along b": "over 50"}, "electron_density_of_states_mass_mₑ": 5.9, "effective_density_of_conduction_states_at_300_K_per_cm3": 3.6e+20, "distance_to_the_next_conduction_band_of_its_spin_eV": 0.03, "hole_mass_mₑ": 2.3, "hole_masses_by_direction_mₑ": {"along a": 1.1, "along c": 2.4, "along b": "over 50"}, "hole_density_of_states_mass_mₑ": 2.8, "effective_density_of_valence_states_at_300_K_per_cm3": 1.1e+20, "distance_to_the_next_valence_band_of_its_spin_eV": 0.04}, "structure": {"cell": {"a": 4.083, "b": 13.608, "c": 10.685}, "sites": [["Na", "4c", 0, 0.2386, 0.25], ["Au", "4c", 0, 0.5345, 0.25], ["U", "4a", 0, 0, 0], ["Se", "4c", 0, 0.9111, 0.25], ["Se", "8f", 0, 0.3578, 0.5544]], "relaxed_in": "r²SCAN+rVV10", "starting_structure": "a calculated one from the Open Quantum Materials Database"}, "ground_state": {"method": "r²SCAN+rVV10", "program": "dft", "energy_above_hull_meV_per_atom": 43, "magnetic_order": "antiferromagnetic", "kind_of_order_is_decided_in_this_method": false}, "notes_on_the_results": {"notes": ["Spin–orbit coupling, which is left out, takes much of r²SCAN+rVV10's gap, so the real masses may be far from these, and even several times lighter.", "Electrons: 1.29 mₑ along c, 6.49 along a and 720 along b, with a harmonic mean of 3.23. Their density-of-states mass, with all bands and valleys, is 5.87 mₑ. At the edge's own wavevector, the next band of its spin lies 0.22 eV higher. Among the states within 0.1 eV of the edge, that vertical distance falls to about 0.03 eV.", "Holes: 1.15 mₑ along a, 2.36 along c and 690 along b, with a harmonic mean of 2.32. Their density-of-states mass, with all bands and valleys, is 2.76 mₑ. At the edge's own wavevector, the next band of its spin lies 0.14 eV lower. Among the states within 0.1 eV of the edge, that vertical distance falls to about 0.04 eV.", "The gap of these bands, 0.48 eV, is well under HSE06's, 1.72, so their edges may be other states than the real ones, or have other shapes.", "The magnetic cell is twice as large as the crystal's primitive cell. That folds the bands, so the next band can be the same one, brought from another wavevector.", "The remaining notes are on the crystal's structure and ground state.", "The magnetic order is undecided, since the lowest states are too close to rank with confidence.", "The gap depends on the order: in r²SCAN+rVV10 and on the same k-points, another state, with a net moment of 2.0 μB per formula unit, has a gap that is 0.06 eV narrower."], "on_the_method": {"known_error": "We have no test on magnets or on bands as narrow as its electrons', whose masses depend strongly on the functional, and whose real carriers often hop as small polarons."}}, "run_times": {"this_property": ["r²SCAN+rVV10 single point with band energies, 6 runs (24 atoms, 72 k-points, spin-polarised): from 36 s (bands at 2 k-points) to 9.8 min (bands at 320 k-points) on 16 vCPUs (Intel Xeon), summing to 31 min.", "BoltzTraP2, band interpolation and Boltzmann transport (24 atoms, 18 bands, 385 irreducible k-points): 4 s on 4 vCPUs (AMD EPYC).", "Together these used 8.2 vCPU-hours."]}}